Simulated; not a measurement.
{"formula": "BiCuPtS3", "space_group": "P2_12_12_1", "property": "point defect", "of": {"defect": "Pt on Bi's site"}, "method": {"name": "r²SCAN supercell at one k-point, searched from several starting structures in PBEsol, corrected for its size, and set against HSE06's band edges", "program": "VASP 6.6.1, with our DFT code for the band edges and the permittivity, and pydefect 0.10.1 for the correction", "known_error": "This sort of defect wasn't checked systematically, but donors' levels deeper than 0.1 eV were 0.4 eV from measured ones on average, and anion vacancies' 0.6 eV; formation energies were 0.5 eV off for Schottky and Frenkel pairs, nearly all in halides, and a like calculation of neutral oxygen vacancies was 0.8 eV off."}, "notes": ["Charges from +1 to −3 were calculated, in a supercell of 96 atoms whose images lie 12.6 Å apart. There, at one mean-value k-point, away from Γ, VASP relaxed 15 defect structures with PBEsol, and then, with r²SCAN, the best at each charge that the defect held. A relaxation stops, often at its first step in the second functional, once it is predicted to gain under 4 meV more in the first or 8 meV in the second, and that gain is counted. One that runs out of steps may have up to 50 meV left. The size correction (after Kumagai and Oba) uses a static permittivity of 26 to 30 by axis.", "Where Pt has a partly filled d or f shell, its levels are less sure, since r²SCAN misplaces such a shell. This method has missed carriers that trap themselves on low-spin Co in its oxides, so it may miss one on Pt here, and a level near a band edge may in truth be deeper.", "Each charge's spin was chosen at a k-point that splits degenerate levels, and in PBEsol unless another came close there, so a higher one may be the true one. Only the nearest neighbours are listed, so longer bonds may be left out.", "The remaining notes are on the crystal's structure and ground state.", "The ground state's band edges weren't searched for again with spin–orbit coupling, so its gap with that may be too wide. The ground state's two gaps alone don't show whether spin–orbit coupling has inverted the bands.", "r²SCAN puts Cu's and Ag's filled d levels too high, so such a compound's gap is typically 0.6 to 1.1 eV too narrow, and can close.", "With spin–orbit coupling a gap in r²SCAN is usually too narrow, unless the bands are inverted, so it needn't be nearer the real one than the gap without."], "caution": "Some of these results are doubtful; see the notes after them.", "structure": {"cell": {"a": 4.951, "b": 7.755, "c": 12.642}, "sites": [["Bi", "4a", 0.0901, 0.1191, 0.1307], ["Cu", "4a", 0.0226, 0.119, 0.4389], ["Pt", "4a", 0.0049, 0.6324, 0.7496], ["S", "4a", 0.2342, 0.6357, 0.9127], ["S", "4a", 0.2392, 0.1266, 0.9109], ["S", "4a", 0.2379, 0.3809, 0.704]], "relaxed_in": "r²SCAN", "starting_structure": "a calculated one from the Materials Project"}, "values": {"host_band_gap_eV": 1.28, "stable_charges": [0, -1], "further_charges_may_be_stable": true, "transition_levels": [{"charges": "0/-1", "above_valence_band_eV": null, "below_conduction_band_eV": null}], "formation_energy_with_fermi_level_at_valence_band_top_eV": {"0": null, "-1": 1.84}, "formation_energy_with_fermi_level_in_mid_gap_eV": 1.21, "growth_for_these_energies": {"favours_the_defect": "most", "chemical_potentials_from_elements_at_0_K_eV": {"Pt": -0.72, "Bi": -0.76}, "in_equilibrium_with": ["solid PtS from the Materials Project", "solid CuS from the Materials Project"]}, "opposite_growth": {"chemical_potentials_from_elements_at_0_K_eV": {"Pt": -0.69, "Bi": -0.07}, "in_equilibrium_with": ["solid BiCuS₂ from the Materials Project", "solid PtBi₂ from the Materials Project", "solid Bi₂S₃ from the Materials Project"], "adds_to_formation_energy_eV": 0.66}, "unpaired_electrons": {"0": 1, "-1": 0}}, "ground_state": {"method": "r²SCAN", "program": "our DFT code", "energy_above_hull_meV_per_atom": 0, "magnetic_order": "none"}, "notes_on_the_results": {"notes": ["Aligned by the mean electrostatic potential, HSE06's valence-band top lies 0.56 eV below r²SCAN's, and its conduction-band bottom 0.04 eV above r²SCAN's, whose gap is 0.67 eV with the supercell's settings. These values leave out spin–orbit coupling, which narrows the ground state's gap by 0.21 eV. Unless it is said below, a deep level stays put while those edges move, so its depth changes by that edge's shift.", "At a charge of 0 the hole has a wide orbital made of the band's own states, so that hole's energy is counted from the valence-band top, and moves with it from r²SCAN to HSE06. It isn't clear whether one of its orbitals shifts with a band edge from r²SCAN to HSE06, which leaves its acceptor level (between 0.22 and 0.78 eV above the valence-band top) unsettled.", "At a charge of −1, it has 4 S at 2.31 to 2.43 Å, where Bi had 4 S at 2.68 to 2.88 Å and 2 Pt at 3.16 to 3.21 Å (of which 2 Pt are now 4.12 to 4.18 Å away), and lies 1.1 Å off the site. At a charge of 0, with one unpaired electron and 46% of the atoms' spin on one Pt, two Cu and one S, it has 4 S at 2.31 to 2.42 Å, where Bi had 4 S at 2.68 to 2.88 Å and 2 Pt at 3.16 to 3.21 Å (of which 2 Pt are now 4.03 to 4.10 Å away), and lies 1.0 Å off the site.", "At a charge of 0 the defect can capture an electron from the conduction-band bottom, which frees 1.05 eV. Its luminescence isn't settled, since its level (0/−1) turns on whether one of its orbitals moves with a band edge, which is in doubt, so these numbers are only for information. The atoms then move, by 2.7 amu^½ Å in mass-weighted distance, and give 0.11 eV to phonons, so the emission peaks at 0.95 eV. Of that relaxation, 0.03 eV is the correction for the cell's size, mostly for the ions' polarisation beyond it. The motion and its forces are only those within the cell. They relax too little within the cell for the phonons' energy to be told from noise, but by a classical estimate the band is 0.18 eV wide at half its height at 300 K. As it came, that energy is 20 meV, for a Huang–Rhys factor of 5.3, which is only for information. The two states' parabolas cross 2.1 eV up, which is the classical barrier to capture without light. Any error in HSE06's gap passes into these energies.", "These further numbers aren't settled. A state at a charge of +1 isn't counted, since a carrier is too loosely held for this method to be trusted on its energy. If it is counted, then by r²SCAN's own states, at +1, 0 and −1, (+1/0) lies 0.02 eV above the valence-band top. A carrier in a wide orbital is counted from its band edge there, and moves with it from r²SCAN to HSE06. The energy of so spread a hole depends on the cell. At its one k-point, the perfect crystal's highest filled level lies 0.07 eV below the valence-band top.", "These numbers aren't settled, and are only for information. With the Fermi level at the valence-band top, the formation energy came out at 1.62 eV at a charge of 0. Counted from the valence-band top, the runs put the level (0/−1) at 0.22 eV."]}, "run_times": {"this_property": ["Our DFT code, r²SCAN single point (24 atoms, 24 k-points): 28 s on 4 vCPUs (AMD EPYC).", "Our DFT code, HSE06 single point with band energies (24 atoms, 54 k-points, bands at 7 k-points): 7.6 min on 32 vCPUs (AMD EPYC).", "Our DFT code, r²SCAN single point with band energies (24 atoms, 48 k-points, bands at 4 k-points): 53 s on 4 vCPUs (AMD EPYC).", "Our DFT code, r²SCAN DFPT Γ-point phonons, permittivity and Born charges with their ground state (24 atoms, 96 k-points, 288-point k-mesh for the density and further k-points of its own for the field's response): 14 min on 16 vCPUs (AMD EPYC).", "pydefect, finite-size charge corrections, 17 runs: 2 to 3 s each on 4 vCPUs (AMD EPYC), summing to 40 s.", "Its runs, timed or not, include those on the perfect crystal, and any on an element, but not those behind its hull of competing phases."]}}